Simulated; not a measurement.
{"material": "LaTe on 4H-SiC(000-1)", "family": "contacts to silicon carbide", "design": {"semiconductor": "4H-SiC", "face": "(000-1)", "contact": "LaTe"}, "name": "LaTe on 4H-SiC(000-1)", "semiconductor": "4H-SiC", "semiconductor_face": "(000-1)", "contact": "LaTe", "contact_structure": "relaxed from COD 4344351", "contact_space_group": "Fm-3m", "spin": "none, so any magnetic order is left out", "terminating_element": null, "segregated_element": null, "method": "Periodic cells of alternating semiconductor and contact, each with two interfaces and its own orientation of the contact, which takes the strain. The learned potential PET-MAD chose each cell's endings and arrangement. Our DFT code then relaxed all but the semiconductor's middle in r²SCAN (PAW, 480 eV). A barrier joins r²SCAN's Fermi level to the bulk's HSE06 band edges through the electrostatic potential in that middle, with spin–orbit coupling in the valence edge. It is the named face's, and the interface energy is the mean of that face's and the opposite one's. The interface energy is against the bulk semiconductor and the strained contact, whose strain energy is the learned potential's, at the chemical potentials given, which are in the middle of any range that is left free, and against the pure element for any added atoms. That with no reservoir has each cell at the potentials that favour it least, of those that the two crystals allow. A relaxation has settled once its forces are under 0.12 eV/Å and the next step promises under 0.03 eV, or once they are under 0.35 eV/Å and two steps have gained under 0.03 eV.", "check_against_measurements": {"summary": "This method failed its comparison with measurements on such contacts. Against 8 published barriers of cleanly laid or reacted contacts on bare 6H-SiC, it was 0.39 eV off (root mean square), and 0.18 eV too high on average. Seven more, on oxygen-covered 3C-SiC, were 0.71 eV too low. Over all 15, the difference between two contacts was 0.51 eV off, which is worse than the 0.41 eV of predicting none, and had the right sign in only 12 of 23 pairs that differ by 0.2 eV or more. Most compounds, and interface energies, are unchecked. The calculated gaps are 0.11 to 0.14 eV under the measured ones in Hara's thesis (Kyoto University). So these values are this method's, and aren't known to be a real contact's.", "properties": {}}, "notes": ["on this polar face the barrier is rough, as the potential's slope in the semiconductor's middle is followed in a straight line to the face", "every interface is clean and at 0 K; the search lets the outer 3 to 4 Å of each crystal mix, which for a reactive metal can take up most or all of the contact, as that may be only 11 Å thick", "the search is short and can miss the lowest arrangement, and the barriers have no image lowering or band bending", "the k-mesh is shifted to leave out the zone's centre, so states at a band's very edge aren't sampled; a negative barrier means that the Fermi level lies in the band, and its size is rough", "VASP supplied the band edges' small steps from the k-mesh to the true extrema, and the spin–orbit shift", "the search could add or remove outer atoms, so the element that meets the contact needn't be the one that usually ends this face"], "caution": "Some of these results are doubtful; see the notes after them.", "electron_barrier_eV": 2.62, "hole_barrier_eV": 0.52, "hse06_band_gap_eV": 3.14, "interface_energy_J_per_m2": 2.01, "interface_energy_with_no_reservoir_J_per_m2": 2.79, "values_are": "means over the cells", "cells_without_a_result": 0, "barrier_standard_error_eV": 0.19, "barrier_standard_error_is": "from the 0.27 eV by which such a contact's cells usually scatter", "chemical_potentials_against_the_elements_eV": {"Si": -0.36, "C": -0.36, "La": -1.84, "Te": -1.84}, "cells": [{"contact_face": "(111)", "contact_strains_percent": [2.3, 2.3], "area_angstrom2": 57.4, "formula": "C63La15Si64Te13", "electron_barrier_eV": 2.73, "hole_barrier_eV": 0.4, "interface_energy_J_per_m2": 1.83, "rough_electron_barrier_at_the_opposite_face_eV": 0.98, "k_mesh": [4, 4, 1], "largest_force_eV_per_angstrom": 0.117, "relaxation_settled": true, "thickest_mixed_layer_angstrom": 0.0, "contact_atoms": 28, "contact_atoms_over_3.6_angstrom_from_the_semiconductors": 21, "structure_from_the_learned_potential": {"lattice_angstrom": [[6.152, 5.327, 0.0], [-7.689, 2.664, 0.0], [-1.05, 1.74, 40.684]], "species": ["Te", "Te", "Te", "La", "La", "La", "Te", "Si", "Si", "Si", "Si", "Si", "Si", "Si", "Si", "C", "C", "C", "C", "C", "C", "C", "Si", "Si", "Si", "Si", "Si", "Si", "Si", "C", "C", "C", "C", "C", "C", "C", "Si", "Si", "Si", "Si", "Si", "Si", "Si", "C", "C", "C", "C", "C", "C", "C", "Si", "Si", "Si", "Si", "Si", "Si", "Si", "C", "C", "C", "C", "C", "C", "C", "Si", "Si", "Si", "Si", "Si", "Si", "Si", "C", "C", "C", "C", "C", "C", "C", "Si", "Si", "Si", "Si", "Si", "Si", "Si", "C", "C", "C", "C", "C", "C", "C", "Si", "Si", "Si", "Si", "Si", "Si", "Si", "C", "C", "C", "C", "C", "C", "C", "Si", "Si", "Si", "Si", "Si", "Si", "Si", "C", "C", "C", "C", "C", "C", "C", "Si", "Si", "Si", "Si", "Si", "Si", "Si", "C", "C", "C", "C", "C", "C", "C", "La", "La", "La", "Te", "Te", "Te", "La", "La", "La", "Te", "Te", "Te", "La", "La", "La", "Te", "Te", "Te", "La", "La", "La"], "cartesian_positions_angstrom": [[0.539, 2.695, -15.472], [-4.121, 1.798, -15.478], [-2.54, 6.195, -15.471], [-6.491, 3.14, -13.168], [2.888, 4.044, -13.167], [-2.556, 3.473, -13.161], [0.004, 5.329, -12.772], [-1.544, 0.896, -12.167], [1.538, 2.662, -10.54], [-4.606, 2.668, -10.539], [-3.078, 5.338, -10.539], [0.002, 5.331, -10.291], [-1.517, 2.598, -10.287], [3.127, 5.381, -10.287], [6.084, 5.348, -10.289], [-3.067, 3.55, -9.856], [-6.159, 3.552, -9.857], [3.078, 3.563, -9.853], [0.019, 3.536, -9.776], [1.547, 6.244, -9.776], [-1.562, 6.212, -9.775], [-1.536, 0.891, -9.558], [-3.074, 3.556, -7.916], [-6.151, 3.552, -7.917], [3.074, 3.556, -7.915], [0.015, 3.544, -7.868], [1.541, 6.236, -7.868], [-1.554, 6.211, -7.868], [-1.537, 0.89, -7.73], [-4.614, 4.442, -7.306], [-0.009, 7.11, -7.274], [1.546, 4.448, -7.273], [-1.536, 4.432, -7.274], [4.603, 4.418, -7.23], [0.026, 1.781, -7.23], [-3.091, 1.8, -7.231], [0.016, 1.78, -5.337], [1.542, 4.443, -5.36], [-4.613, 4.441, -5.374], [4.608, 4.427, -5.337], [-3.085, 1.79, -5.338], [-1.538, 4.438, -5.36], [-0.002, 7.107, -5.361], [-6.142, 3.55, -4.727], [3.069, 3.546, -4.727], [-3.078, 3.562, -4.727], [-1.535, 6.213, -4.728], [-1.538, 0.89, -4.727], [0.002, 3.557, -4.728], [1.534, 6.217, -4.728], [-6.152, 3.552, -2.832], [3.076, 3.552, -2.832], [-3.076, 3.552, -2.832], [-1.538, 6.215, -2.832], [-1.538, 0.888, -2.832], [0.0, 3.552, -2.832], [1.538, 6.215, -2.832], [-4.614, 2.664, -2.209], [-3.076, 5.327, -2.209], [-1.538, 2.664, -2.209], [0.0, 5.327, -2.209], [0.0, 0.0, -2.209], [1.538, 2.664, -2.209], [3.076, 5.327, -2.209], [-4.614, 2.664, -0.315], [-3.076, 5.327, -0.315], [-1.538, 2.664, -0.315], [0.0, 5.327, -0.315], [0.0, 0.0, -0.315], [1.538, 2.664, -0.315], [3.076, 5.327, -0.315], [-6.152, 3.552, 0.315], [3.076, 3.552, 0.315], [-3.076, 3.552, 0.315], [-1.538, 6.215, 0.315], [-1.538, 0.888, 0.315], [0.0, 3.552, 0.315], [1.538, 6.215, 0.315], [-6.152, 3.552, 2.203], [3.076, 3.552, 2.203], [-3.076, 3.552, 2.203], [-1.538, 6.215, 2.203], [-1.538, 0.888, 2.203], [0.0, 3.552, 2.203], [1.538, 6.215, 2.203], [0.0, 1.776, 2.826], [1.538, 4.44, 2.826], [-4.614, 4.44, 2.826], [4.614, 4.44, 2.826], [-3.076, 1.776, 2.826], [-1.538, 4.44, 2.826], [0.0, 7.103, 2.826], [0.0, 1.775, 4.726], [1.542, 4.442, 4.728], [-4.612, 4.443, 4.729], [4.616, 4.436, 4.729], [-3.081, 1.777, 4.728], [-1.542, 4.438, 4.729], [0.0, 7.097, 4.728], [-6.149, 3.546, 5.344], [3.078, 3.556, 5.359], [-3.082, 3.55, 5.359], [-1.535, 6.21, 5.36], [-1.543, 0.886, 5.344], [0.001, 3.556, 5.344], [1.537, 6.214, 5.362], [-6.144, 3.534, 7.234], [0.007, 3.563, 7.234], [-1.554, 0.884, 7.235], [-1.536, 6.198, 7.267], [1.538, 6.213, 7.272], [-3.09, 3.553, 7.267], [3.086, 3.559, 7.267], [1.534, 2.649, 7.817], [-1.527, 2.663, 7.817], [-0.008, 0.005, 7.818], [-3.077, 5.324, 7.864], [0.015, 5.324, 7.895], [3.068, 5.338, 7.895], [-4.622, 2.648, 7.896], [1.528, 2.6, 9.693], [-1.481, 2.684, 9.694], [-0.048, 0.036, 9.696], [-3.076, 5.325, 9.805], [0.005, 5.323, 9.845], [3.073, 5.329, 9.846], [-4.616, 2.658, 9.847], [-1.552, 6.242, 10.339], [3.056, 3.523, 10.338], [-3.042, 3.546, 10.34], [-1.533, 0.918, 10.411], [0.025, 3.526, 10.416], [-6.182, 3.54, 10.417], [1.537, 6.213, 10.59], [-0.785, 7.287, 12.343], [-2.496, 2.366, 12.345], [1.772, 3.625, 12.346], [4.142, 5.175, 14.403], [-0.642, 4.471, 14.408], [-5.015, 3.64, 14.406], [-3.076, 5.309, 16.393], [-0.007, 1.766, 16.291], [1.549, 6.208, 16.286], [-2.553, 2.594, 18.042], [-0.98, 7.124, 18.018], [1.997, 3.558, 18.027], [4.118, 5.239, 19.798], [-0.571, 4.453, 19.798], [-5.097, 3.576, 19.795], [-3.082, 5.292, 21.672], [-0.021, 1.762, 21.602], [1.543, 6.205, 21.598], [-2.576, 2.622, 23.399], [-1.026, 7.09, 23.357], [2.022, 3.539, 23.362]]}, "structure_relaxed_in_r2scan": {"lattice_angstrom": [[6.152, 5.327, 0.0], [-7.689, 2.664, 0.0], [-1.018, 1.74, 40.896]], "species": ["Te", "Te", "Te", "La", "La", "La", "Te", "Si", "Si", "Si", "Si", "Si", "Si", "Si", "Si", "C", "C", "C", "C", "C", "C", "C", "Si", "Si", "Si", "Si", "Si", "Si", "Si", "C", "C", "C", "C", "C", "C", "C", "Si", "Si", "Si", "Si", "Si", "Si", "Si", "C", "C", "C", "C", "C", "C", "C", "Si", "Si", "Si", "Si", "Si", "Si", "Si", "C", "C", "C", "C", "C", "C", "C", "Si", "Si", "Si", "Si", "Si", "Si", "Si", "C", "C", "C", "C", "C", "C", "C", "Si", "Si", "Si", "Si", "Si", "Si", "Si", "C", "C", "C", "C", "C", "C", "C", "Si", "Si", "Si", "Si", "Si", "Si", "Si", "C", "C", "C", "C", "C", "C", "C", "Si", "Si", "Si", "Si", "Si", "Si", "Si", "C", "C", "C", "C", "C", "C", "C", "Si", "Si", "Si", "Si", "Si", "Si", "Si", "C", "C", "C", "C", "C", "C", "C", "La", "La", "La", "Te", "Te", "Te", "La", "La", "La", "Te", "Te", "Te", "La", "La", "La", "Te", "Te", "Te", "La", "La", "La"], "cartesian_positions_angstrom": [[0.458, 2.717, -15.432], [-4.1, 1.691, -15.432], [-2.479, 6.266, -15.427], [-6.424, 3.109, -13.236], [2.86, 3.98, -13.196], [-2.552, 3.531, -13.247], [0.023, 5.316, -12.762], [-1.528, 0.905, -12.143], [1.536, 2.644, -10.552], [-4.6, 2.671, -10.555], [-3.084, 5.328, -10.558], [0.002, 5.326, -10.288], [-1.532, 2.597, -10.303], [3.131, 5.371, -10.302], [6.088, 5.352, -10.302], [-3.074, 3.548, -9.83], [-6.156, 3.547, -9.835], [3.077, 3.555, -9.844], [0.009, 3.527, -9.784], [1.554, 6.234, -9.783], [-1.56, 6.216, -9.786], [-1.538, 0.887, -9.545], [-3.075, 3.554, -7.908], [-6.151, 3.546, -7.909], [3.073, 3.552, -7.913], [0.01, 3.536, -7.875], [1.546, 6.232, -7.874], [-1.556, 6.212, -7.876], [-1.538, 0.888, -7.73], [-4.616, 4.44, -7.296], [-0.007, 7.102, -7.272], [1.543, 4.444, -7.275], [-1.536, 4.432, -7.272], [4.603, 4.418, -7.227], [0.024, 1.777, -7.225], [-3.088, 1.796, -7.224], [0.015, 1.78, -5.337], [1.54, 4.441, -5.362], [-4.614, 4.44, -5.369], [4.609, 4.425, -5.338], [-3.086, 1.786, -5.336], [-1.538, 4.437, -5.361], [-0.003, 7.103, -5.36], [-6.144, 3.548, -4.729], [3.069, 3.547, -4.729], [-3.078, 3.559, -4.729], [-1.536, 6.211, -4.729], [-1.538, 0.888, -4.73], [0.002, 3.556, -4.729], [1.533, 6.214, -4.729], [-6.152, 3.552, -2.832], [3.076, 3.552, -2.832], [-3.076, 3.552, -2.832], [-1.538, 6.215, -2.832], [-1.538, 0.888, -2.832], [0.0, 3.552, -2.832], [1.538, 6.215, -2.832], [-4.614, 2.664, -2.209], [-3.076, 5.327, -2.209], [-1.538, 2.664, -2.209], [0.0, 5.327, -2.209], [0.0, 0.0, -2.209], [1.538, 2.664, -2.209], [3.076, 5.327, -2.209], [-4.614, 2.664, -0.315], [-3.076, 5.327, -0.315], [-1.538, 2.664, -0.315], [0.0, 5.327, -0.315], [0.0, 0.0, -0.315], [1.538, 2.664, -0.315], [3.076, 5.327, -0.315], [-6.152, 3.552, 0.315], [3.076, 3.552, 0.315], [-3.076, 3.552, 0.315], [-1.538, 6.215, 0.315], [-1.538, 0.888, 0.315], [0.0, 3.552, 0.315], [1.538, 6.215, 0.315], [-6.152, 3.552, 2.203], [3.076, 3.552, 2.203], [-3.076, 3.552, 2.203], [-1.538, 6.215, 2.203], [-1.538, 0.888, 2.203], [0.0, 3.552, 2.203], [1.538, 6.215, 2.203], [0.0, 1.776, 2.826], [1.538, 4.44, 2.826], [-4.614, 4.44, 2.826], [4.614, 4.44, 2.826], [-3.076, 1.776, 2.826], [-1.538, 4.44, 2.826], [0.0, 7.103, 2.826], [-0.002, 1.776, 4.728], [1.542, 4.444, 4.727], [-4.614, 4.442, 4.729], [4.617, 4.437, 4.73], [-3.08, 1.777, 4.73], [-1.543, 4.442, 4.73], [0.0, 7.1, 4.729], [-6.151, 3.549, 5.347], [3.078, 3.557, 5.355], [-3.083, 3.552, 5.357], [-1.535, 6.214, 5.363], [-1.542, 0.886, 5.349], [0.001, 3.559, 5.342], [1.536, 6.216, 5.361], [-6.151, 3.536, 7.239], [0.005, 3.564, 7.228], [-1.547, 0.886, 7.244], [-1.541, 6.21, 7.274], [1.542, 6.216, 7.265], [-3.088, 3.563, 7.262], [3.09, 3.56, 7.26], [1.535, 2.657, 7.814], [-1.532, 2.671, 7.818], [-0.002, 0.008, 7.856], [-3.077, 5.329, 7.879], [0.014, 5.329, 7.891], [3.069, 5.339, 7.889], [-4.623, 2.653, 7.894], [1.529, 2.6, 9.675], [-1.476, 2.678, 9.685], [-0.048, 0.041, 9.753], [-3.069, 5.32, 9.827], [0.005, 5.279, 9.815], [3.077, 5.326, 9.83], [-4.593, 2.681, 9.829], [-1.543, 6.228, 10.366], [3.063, 3.529, 10.342], [-3.035, 3.546, 10.37], [-1.543, 0.917, 10.399], [0.029, 3.506, 10.42], [-6.154, 3.561, 10.445], [1.54, 6.21, 10.577], [-0.342, 7.063, 12.199], [-2.434, 2.271, 12.291], [1.841, 3.421, 12.334], [4.124, 5.152, 14.56], [-0.554, 4.372, 14.571], [-5.02, 3.534, 14.627], [-3.05, 5.288, 16.505], [0.022, 1.686, 16.438], [1.576, 6.091, 16.446], [-2.537, 2.576, 18.221], [-0.973, 7.05, 18.213], [2.05, 3.477, 18.234], [4.149, 5.236, 20.017], [-0.513, 4.408, 20.024], [-5.109, 3.511, 20.035], [-3.098, 5.293, 21.881], [0.04, 1.776, 21.856], [1.578, 6.136, 21.863], [-2.544, 2.646, 23.609], [-1.015, 7.078, 23.578], [2.071, 3.518, 23.799]]}}, {"contact_face": "(111)", "contact_strains_percent": [0.5, 0.5], "area_angstrom2": 73.7, "formula": "C77La20Si72Te16", "electron_barrier_eV": 2.51, "hole_barrier_eV": 0.63, "interface_energy_J_per_m2": 2.2, "rough_electron_barrier_at_the_opposite_face_eV": 1.3, "k_mesh": [4, 4, 1], "largest_force_eV_per_angstrom": 0.086, "relaxation_settled": true, "thickest_mixed_layer_angstrom": 0.0, "contact_atoms": 36, "contact_atoms_over_3.6_angstrom_from_the_semiconductors": 28, "structure_from_the_learned_potential": {"lattice_angstrom": [[9.227, 0.0, 0.0], [4.614, 7.991, 0.0], [1.43, 1.944, 38.297]], "species": ["Te", "Te", "Te", "Te", "La", "La", "La", "La", "C", "C", "C", "C", "C", "Si", "C", "C", "Si", "Si", "C", "Si", "Si", "Si", "Si", "C", "C", "C", "C", "C", "C", "Si", "Si", "Si", "Si", "Si", "Si", "Si", "Si", "Si", "Si", "Si", "C", "C", "C", "C", "C", "C", "C", "C", "C", "Si", "Si", "Si", "Si", "Si", "Si", "Si", "Si", "Si", "C", "C", "C", "C", "C", "C", "C", "C", "C", "Si", "Si", "Si", "Si", "Si", "Si", "Si", "Si", "Si", "C", "C", "C", "C", "C", "C", "C", "C", "C", "Si", "Si", "Si", "Si", "Si", "Si", "Si", "Si", "Si", "C", "C", "C", "C", "C", "C", "C", "C", "C", "Si", "Si", "Si", "Si", "Si", "Si", "Si", "Si", "Si", "C", "C", "C", "C", "C", "C", "C", "C", "C", "Si", "Si", "Si", "Si", "Si", "Si", "Si", "Si", "Si", "C", "C", "C", "C", "C", "C", "C", "C", "C", "Si", "Si", "Si", "Si", "Si", "Si", "Si", "Si", "Si", "C", "C", "C", "C", "C", "C", "C", "C", "C", "La", "La", "La", "La", "Te", "Te", "Te", "Te", "La", "La", "La", "La", "Te", "Te", "Te", "Te", "La", "La", "La", "La", "Te", "Te", "Te", "Te", "La", "La", "La", "La"], "cartesian_positions_angstrom": [[12.446, 6.038, -12.873], [10.198, 2.018, -12.824], [5.35, 2.117, -12.809], [7.836, 5.971, -12.765], [10.273, 4.675, -10.654], [3.043, 0.389, -10.577], [5.486, 5.082, -10.578], [7.692, 0.831, -10.828], [8.372, 3.348, -9.65], [10.379, 6.976, -9.714], [5.363, 0.28, -9.563], [7.023, 3.34, -9.622], [5.304, 7.544, -9.511], [3.089, 3.548, -8.206], [3.058, 1.706, -7.56], [4.656, 4.501, -7.548], [4.706, 6.448, -7.926], [1.391, 0.679, -7.938], [10.75, 4.434, -7.492], [9.127, 3.526, -7.864], [10.706, 6.292, -7.901], [4.717, 0.801, -7.847], [6.273, 3.554, -7.857], [12.287, 7.102, -7.257], [9.228, 1.757, -7.243], [6.138, 1.814, -7.189], [7.711, 4.47, -7.132], [9.218, 7.083, -7.128], [6.205, 7.071, -7.049], [7.66, 0.896, -7.854], [7.69, 6.229, -7.84], [6.147, 1.789, -5.322], [7.696, 4.457, -5.291], [9.22, 7.094, -5.291], [9.228, 1.772, -5.346], [10.764, 4.438, -5.438], [12.296, 7.102, -5.354], [3.064, 1.76, -5.457], [4.62, 4.463, -5.452], [6.168, 7.096, -5.248], [7.686, 0.888, -4.716], [9.246, 3.553, -4.735], [10.771, 6.194, -4.733], [1.547, 0.905, -4.725], [3.083, 3.548, -4.844], [4.6, 6.205, -4.727], [4.596, 0.9, -4.735], [6.134, 3.571, -4.732], [7.699, 6.213, -4.656], [7.69, 0.888, -2.832], [9.227, 3.552, -2.832], [10.765, 6.215, -2.832], [1.538, 0.888, -2.832], [3.076, 3.552, -2.832], [4.614, 6.215, -2.832], [4.614, 0.888, -2.832], [6.152, 3.552, -2.832], [7.69, 6.215, -2.832], [0.0, 0.0, -2.209], [1.538, 2.664, -2.209], [3.076, 5.327, -2.209], [3.076, 0.0, -2.209], [4.614, 2.664, -2.209], [6.152, 5.327, -2.209], [6.152, 0.0, -2.209], [7.69, 2.664, -2.209], [9.227, 5.327, -2.209], [0.0, 0.0, -0.315], [1.538, 2.664, -0.315], [3.076, 5.327, -0.315], [3.076, 0.0, -0.315], [4.614, 2.664, -0.315], [6.152, 5.327, -0.315], [6.152, 0.0, -0.315], [7.69, 2.664, -0.315], [9.227, 5.327, -0.315], [7.69, 0.888, 0.315], [9.227, 3.552, 0.315], [10.765, 6.215, 0.315], [1.538, 0.888, 0.315], [3.076, 3.552, 0.315], [4.614, 6.215, 0.315], [4.614, 0.888, 0.315], [6.152, 3.552, 0.315], [7.69, 6.215, 0.315], [7.69, 0.888, 2.203], [9.227, 3.552, 2.203], [10.765, 6.215, 2.203], [1.538, 0.888, 2.203], [3.076, 3.552, 2.203], [4.614, 6.215, 2.203], [4.614, 0.888, 2.203], [6.152, 3.552, 2.203], [7.69, 6.215, 2.203], [6.152, 1.776, 2.826], [7.69, 4.44, 2.826], [9.227, 7.103, 2.826], [9.227, 1.776, 2.826], [10.765, 4.44, 2.826], [12.303, 7.103, 2.826], [3.076, 1.776, 2.826], [4.614, 4.44, 2.826], [6.152, 7.103, 2.826], [6.153, 1.775, 4.73], [7.686, 4.437, 4.724], [9.227, 7.106, 4.724], [9.227, 1.769, 4.727], [10.768, 4.437, 4.724], [12.308, 7.106, 4.727], [3.075, 1.775, 4.73], [4.614, 4.44, 4.73], [6.146, 7.106, 4.727], [7.688, 0.888, 5.362], [9.227, 3.546, 5.34], [10.769, 6.217, 5.341], [1.538, 0.887, 5.362], [3.078, 3.549, 5.358], [4.613, 6.214, 5.363], [4.613, 0.89, 5.359], [6.149, 3.549, 5.359], [7.685, 6.217, 5.341], [7.678, 6.219, 7.226], [9.226, 3.536, 7.225], [10.776, 6.219, 7.226], [3.08, 3.546, 7.258], [6.147, 3.547, 7.258], [4.613, 0.89, 7.258], [1.535, 0.884, 7.27], [4.613, 6.216, 7.27], [7.691, 0.883, 7.27], [9.227, 5.324, 7.782], [10.766, 2.672, 7.863], [12.294, 5.317, 7.864], [7.687, 2.672, 7.864], [6.159, 5.317, 7.865], [7.7, 7.984, 7.864], [9.227, -0.002, 7.869], [10.754, 7.984, 7.864], [4.614, 2.661, 7.9], [9.229, 5.324, 9.628], [10.743, 2.699, 9.776], [12.26, 5.326, 9.777], [7.711, 2.699, 9.777], [6.193, 5.326, 9.778], [7.709, 7.952, 9.778], [10.744, 7.951, 9.779], [9.226, -0.002, 9.809], [4.614, 2.662, 9.839], [1.546, 0.891, 10.331], [7.679, 0.892, 10.332], [4.613, 6.203, 10.331], [9.227, 3.588, 10.414], [7.723, 6.194, 10.416], [10.731, 6.194, 10.415], [6.148, 3.548, 10.488], [4.613, 0.889, 10.488], [3.079, 3.548, 10.487], [2.628, 1.52, 12.327], [6.601, 1.519, 12.33], [4.61, 4.957, 12.33], [9.213, 5.34, 12.364], [9.227, -0.003, 14.132], [11.489, 4.02, 14.478], [6.949, 4.02, 14.492], [9.226, 7.952, 14.495], [11.654, 6.713, 16.329], [9.233, 2.533, 16.327], [6.8, 6.731, 16.33], [4.587, 2.675, 16.402], [4.625, 5.312, 18.168], [2.311, 1.337, 18.176], [9.225, 5.33, 17.985], [6.896, 1.344, 18.119], [4.646, -0.066, 19.926], [7.008, 3.992, 19.928], [9.166, 0.013, 19.941], [11.468, 4.048, 19.938], [11.504, 6.672, 21.836], [9.248, 2.639, 21.81], [6.927, 6.66, 21.762], [4.617, 2.665, 21.707], [2.36, 1.325, 23.535], [4.617, 5.318, 23.521], [6.891, 1.386, 23.56], [9.192, 5.282, 23.577]]}, "structure_relaxed_in_r2scan": {"lattice_angstrom": [[9.227, 0.0, 0.0], [4.614, 7.991, 0.0], [1.361, 2.005, 38.531]], "species": ["Te", "Te", "Te", "Te", "La", "La", "La", "La", "C", "C", "C", "C", "C", "Si", "C", "C", "Si", "Si", "C", "Si", "Si", "Si", "Si", "C", "C", "C", "C", "C", "C", "Si", "Si", "Si", "Si", "Si", "Si", "Si", "Si", "Si", "Si", "Si", "C", "C", "C", "C", "C", "C", "C", "C", "C", "Si", "Si", "Si", "Si", "Si", "Si", "Si", "Si", "Si", "C", "C", "C", "C", "C", "C", "C", "C", "C", "Si", "Si", "Si", "Si", "Si", "Si", "Si", "Si", "Si", "C", "C", "C", "C", "C", "C", "C", "C", "C", "Si", "Si", "Si", "Si", "Si", "Si", "Si", "Si", "Si", "C", "C", "C", "C", "C", "C", "C", "C", "C", "Si", "Si", "Si", "Si", "Si", "Si", "Si", "Si", "Si", "C", "C", "C", "C", "C", "C", "C", "C", "C", "Si", "Si", "Si", "Si", "Si", "Si", "Si", "Si", "Si", "C", "C", "C", "C", "C", "C", "C", "C", "C", "Si", "Si", "Si", "Si", "Si", "Si", "Si", "Si", "Si", "C", "C", "C", "C", "C", "C", "C", "C", "C", "La", "La", "La", "La", "Te", "Te", "Te", "Te", "La", "La", "La", "La", "Te", "Te", "Te", "Te", "La", "La", "La", "La", "Te", "Te", "Te", "Te", "La", "La", "La", "La"], "cartesian_positions_angstrom": [[12.508, 5.964, -12.868], [10.26, 1.966, -12.82], [5.425, 2.037, -12.85], [7.859, 5.915, -12.787], [10.332, 4.656, -10.601], [3.164, 0.286, -10.493], [5.539, 5.038, -10.478], [7.737, 0.768, -10.825], [8.377, 3.347, -9.722], [10.41, 6.967, -9.768], [5.522, 0.307, -9.538], [7.041, 3.219, -9.646], [5.244, 7.54, -9.514], [3.09, 3.552, -8.186], [3.06, 1.714, -7.546], [4.649, 4.499, -7.513], [4.678, 6.445, -7.91], [1.374, 0.704, -7.941], [10.758, 4.425, -7.432], [9.134, 3.546, -7.872], [10.706, 6.268, -7.908], [4.73, 0.812, -7.828], [6.268, 3.544, -7.839], [12.269, 7.102, -7.259], [9.196, 1.769, -7.276], [6.124, 1.825, -7.153], [7.706, 4.477, -7.151], [9.22, 7.083, -7.147], [6.195, 7.082, -7.07], [7.606, 0.896, -7.842], [7.683, 6.235, -7.892], [6.141, 1.796, -5.302], [7.696, 4.461, -5.304], [9.22, 7.092, -5.306], [9.22, 1.778, -5.362], [10.769, 4.434, -5.431], [12.288, 7.101, -5.358], [3.064, 1.755, -5.444], [4.624, 4.464, -5.436], [6.166, 7.099, -5.264], [7.684, 0.888, -4.719], [9.241, 3.554, -4.735], [10.767, 6.198, -4.73], [1.537, 0.905, -4.73], [3.087, 3.544, -4.83], [4.599, 6.213, -4.728], [4.596, 0.895, -4.727], [6.139, 3.576, -4.721], [7.698, 6.216, -4.666], [7.69, 0.888, -2.832], [9.227, 3.552, -2.832], [10.765, 6.215, -2.832], [1.538, 0.888, -2.832], [3.076, 3.552, -2.832], [4.614, 6.215, -2.832], [4.614, 0.888, -2.832], [6.152, 3.552, -2.832], [7.69, 6.215, -2.832], [0.0, 0.0, -2.209], [1.538, 2.664, -2.209], [3.076, 5.327, -2.209], [3.076, 0.0, -2.209], [4.614, 2.664, -2.209], [6.152, 5.327, -2.209], [6.152, 0.0, -2.209], [7.69, 2.664, -2.209], [9.227, 5.327, -2.209], [0.0, 0.0, -0.315], [1.538, 2.664, -0.315], [3.076, 5.327, -0.315], [3.076, 0.0, -0.315], [4.614, 2.664, -0.315], [6.152, 5.327, -0.315], [6.152, 0.0, -0.315], [7.69, 2.664, -0.315], [9.227, 5.327, -0.315], [7.69, 0.888, 0.315], [9.227, 3.552, 0.315], [10.765, 6.215, 0.315], [1.538, 0.888, 0.315], [3.076, 3.552, 0.315], [4.614, 6.215, 0.315], [4.614, 0.888, 0.315], [6.152, 3.552, 0.315], [7.69, 6.215, 0.315], [7.69, 0.888, 2.203], [9.227, 3.552, 2.203], [10.765, 6.215, 2.203], [1.538, 0.888, 2.203], [3.076, 3.552, 2.203], [4.614, 6.215, 2.203], [4.614, 0.888, 2.203], [6.152, 3.552, 2.203], [7.69, 6.215, 2.203], [6.152, 1.776, 2.826], [7.69, 4.44, 2.826], [9.227, 7.103, 2.826], [9.227, 1.776, 2.826], [10.765, 4.44, 2.826], [12.303, 7.103, 2.826], [3.076, 1.776, 2.826], [4.614, 4.44, 2.826], [6.152, 7.103, 2.826], [6.154, 1.774, 4.727], [7.686, 4.436, 4.724], [9.227, 7.107, 4.724], [9.227, 1.77, 4.726], [10.769, 4.437, 4.724], [12.308, 7.105, 4.725], [3.073, 1.773, 4.726], [4.613, 4.442, 4.727], [6.147, 7.106, 4.725], [7.689, 0.887, 5.356], [9.228, 3.546, 5.339], [10.769, 6.218, 5.338], [1.537, 0.888, 5.356], [3.078, 3.548, 5.348], [4.614, 6.215, 5.356], [4.614, 0.892, 5.348], [6.147, 3.549, 5.348], [7.684, 6.217, 5.338], [7.678, 6.223, 7.223], [9.228, 3.538, 7.224], [10.774, 6.221, 7.224], [3.08, 3.551, 7.245], [6.145, 3.548, 7.244], [4.615, 0.89, 7.244], [1.532, 0.885, 7.262], [4.615, 6.217, 7.262], [7.692, 0.888, 7.262], [9.225, 5.326, 7.783], [10.772, 2.672, 7.858], [12.297, 5.32, 7.859], [7.682, 2.675, 7.858], [6.158, 5.316, 7.858], [7.699, 7.993, 7.859], [9.225, -0.002, 7.868], [10.756, 7.99, 7.859], [4.611, 2.661, 7.878], [9.226, 5.327, 9.627], [10.735, 2.708, 9.767], [12.249, 5.33, 9.768], [7.718, 2.708, 9.766], [6.206, 5.329, 9.767], [7.713, 7.942, 9.768], [10.741, 7.943, 9.768], [9.227, -0.001, 9.802], [4.614, 2.663, 9.801], [1.539, 0.888, 10.335], [7.688, 0.889, 10.335], [4.614, 6.213, 10.335], [9.227, 3.589, 10.398], [7.723, 6.195, 10.399], [10.732, 6.196, 10.398], [6.145, 3.547, 10.484], [4.614, 0.895, 10.484], [3.082, 3.547, 10.484], [2.664, 1.539, 12.251], [6.569, 1.538, 12.253], [4.615, 4.919, 12.253], [9.235, 5.326, 12.344], [9.221, -0.008, 14.336], [11.513, 4.008, 14.574], [6.938, 4.012, 14.572], [9.222, 7.961, 14.565], [11.589, 6.704, 16.408], [9.221, 2.581, 16.411], [6.854, 6.704, 16.419], [4.609, 2.645, 16.486], [4.616, 5.323, 18.268], [2.291, 1.332, 18.263], [9.236, 5.322, 18.191], [6.928, 1.329, 18.262], [4.602, 0.001, 20.071], [6.935, 3.978, 20.11], [9.218, -0.003, 20.1], [11.522, 3.982, 20.115], [11.481, 6.664, 21.994], [9.216, 2.641, 21.981], [6.933, 6.644, 21.973], [4.608, 2.646, 21.952], [2.32, 1.336, 23.797], [4.6, 5.311, 23.764], [6.897, 1.371, 23.82], [9.203, 5.255, 23.847]]}}], "notes_on_the_results": {"notes": ["at hole barriers under 0.48 eV the Fermi level is inside r²SCAN's own valence band, whose holes may hold the barrier up", "the search could add or remove atoms at the chemical potentials given, as if from a reservoir, and the interface energy includes what that gained; had the two crystals been their only source, with pure elements left over, the same cells would give 2.79 J/m², or less if those elements reacted in turn"]}, "run_times": ["structure search with the learned potential PET-MAD, 2 runs (155 to 185 atoms): 551 to 620 s each on 16 vCPUs (AMD EPYC, Intel Xeon).", "r²SCAN relaxation in our DFT code, 2 runs (155 to 185 atoms): 315 to 340 s each on 16 vCPUs (Intel Xeon).", "r²SCAN single point in our DFT code (155 atoms): 591 s on 16 vCPUs (Intel Xeon).", "r²SCAN single point in our DFT code (185 atoms): 179 s on 16 vCPUs (Intel Xeon)."]}